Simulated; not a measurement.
{"what": "Modifying a surface, as before an etch: O replaced by 2 F, on a rearranged form of fluorinated hexagonal La₂O₃(0001), with F", "coverage": "4 exchanges in the cell, which is 3.3 per nm², or 4/9 for each (1×1) cell of the unreconstructed face", "series": "The coverage changes, through 1, 2, 3, 4 and 6 in the cell.", "method": "Plane-wave PAW DFT in our DFT code, with a smooth cutoff centred on 570 eV, a Γ-centred 2×2 mesh, a dipole correction, and Gaussian smearing of 0.02 eV, extrapolated to zero. Slabs and gases were relaxed in r²SCAN+rVV10. RPBE, rev-vdW-DF2 and HSE06 are single points on the r²SCAN+rVV10 structures and lattice, and of those only rev-vdW-DF2 has dispersion. The cell keeps the untreated lattice, so a modified layer can be strained. Energies have no zero-point, thermal or spin–orbit terms, and none is a barrier. Each slab's energy had a search for lower electronic states, spin-polarised ones included (a lighter one in HSE06). Each gas is the lowest of a few shapes, in each functional's own lowest spin, which needn't be the measured ground state.", "starting_surface": "La₃₆F₁₈O₄₅, over 120.3 Å². The slab was cut from the bulk crystal, with 2 layers of five planes, of which the lowest is held. Some of the top layer's O were each exchanged for two F, at places that were sought with the learned potential PET-MAD and ranked in r²SCAN+rVV10. That layer is an oxyfluoride, with about a quarter of the F below the surface. Its back is bare and relaxed. The ending has many forms. This is the lowest that a search found in this cell, and an adsorbate may bring about a lower one. All that, and any count in its name, describes the surface as it was first made. A further search with nothing added, on learned potentials and then in DFT, found a rearranged form, which is the start here. Its energy against the first, in eV a cell, is -5.70 in r²SCAN+rVV10, -5.58 in RPBE and -5.46 in rev-vdW-DF2. Back bonds broken: 10 La–O and 21 La–F. New ones: 32 La–F and 12 La–O. Atoms other than H, N, O, S and halogens that lie over 1.2 Å from the first places that they best match: 9 La (up to 2.3 Å). A real surface needn't have this form.", "search": "Basin hopping with short anneals, on the learned potentials PET-MAD-XS and PET-MAD-S (1.6), which have no spin, tried 8,033 structures, with the added atoms on the surface, in its bonds and beneath it. From the lowest, 200 more were tried on another learned potential. The lowest from a search that began on the surface as it was first made was a start and a candidate too. The surface's own atoms could move, but none was added or lost beyond the exchange, which fixes only the net composition. A structure didn't count if a molecule had come off, if two like added atoms had bonded, if one lay among the held atoms, or if it stood over 6 Å above the starting top. DFT calculated 20 of them and relaxed 20, with PET-MAD-S choosing the optimiser's steps. The lowest in this cell needn't be the real surface's form, nor one that it can reach.", "known_errors": "This surface's values haven't been checked against measurements. On elemental metals, r²SCAN+rVV10 overbound 14 measured adatoms by a mean 12% of their bonds (0.41 eV), and RPBE erred by 5%. Against nine measured enthalpies of reactions among main-group gases, the bare electronic energies were off by a mean 2% (0.16 eV) in r²SCAN+rVV10, 8% in RPBE, 5% in rev-vdW-DF2 and 2% in HSE06. Against four of tungsten's fluorides, which also lack spin–orbit coupling, r²SCAN+rVV10 overbound by a mean 7% (0.9 eV). Removal energies haven't been checked against measurements, and aren't etch rates. They can jump by several eV between coverages, with how well the hole heals. Of about 1,600 whose remaining atoms another calculation also reached, a fifth were over 10% lower with the rest in its lowest known form. RPBE's removal energies can be far below the others'. In one test each on Si, TiN and HfO₂, relaxing the slabs in RPBE at its own volume raised them by 1, 5 and 19% (up to 0.65 eV), which closed under a fifth of that difference. A second search, twice as hard and from another seed, ended over 0.05 eV a cell above or below the first in 3 of 78 plain overlayers, and in 33 of 76 rebuilt layers. Those 33 differed by a median 3% of the mean reaction energy (0.04 eV), and four by over 10%. On the same structures and one k-point, VASP differed from our DFT code by a mean 0.7% in both 173 reaction energies (0.01 eV) and 100 removal energies (0.03 eV). Lower structures can still have been missed. A rebuilt layer's shift of levels depends on the structure that its search ended in, which all the methods share. In 76 such layers a second search moved it by a mean 22% (0.24 eV) in r²SCAN+rVV10, and by up to 2 eV, with a change of sign. It moved 78 plain overlayers' shifts by a mean 4%, and seven of those by 0.05 to 0.5 eV.", "doubts": ["Some of these results are doubtful; see the notes after them."], "lowest_structure_in_r²SCAN+rVV10": "Back bonds broken in the cell, besides those of the atoms that were exchanged: 12 (6 of them to the starting surface's bridging OH, NHₓ or F). Added atoms that lie beneath a neighbour: 5. New bonds among the surface's own atoms: 6 La–F and 6 La–O.", "reaction_energies_eV (negative is downhill)": [{"reaction": "O(surface) + 2 HF(g) → 2 F(surface) + H₂O(g)", "mean_from_the_starting_surface": {"r²SCAN+rVV10": -2.44, "RPBE": -1.67, "rev-vdW-DF2": -2.12, "HSE06": -2.12}, "methods_on_its_sign": "they agree", "mean_from_3_to_4_in_the_cell": {"r²SCAN+rVV10": -2.67, "RPBE": -1.86, "rev-vdW-DF2": -2.35, "HSE06": -2.39}}, {"reaction": "O(surface) + F₂(g) → 2 F(surface) + 1/2 O₂(g)", "mean_from_the_starting_surface": {"r²SCAN+rVV10": -5.58, "RPBE": -4.7, "rev-vdW-DF2": -5.12, "HSE06": -5.32}, "methods_on_its_sign": "they agree"}], "taking_off_an_atom": {"about": "The energy to take one atom of the surface into the gas, alone or with ligands from within 5 Å. PET-MAD-S ranked up to 12 unlike atoms that have enough within that reach, mostly with only their own and the nearest others, and DFT relaxed what the easiest of those left behind. That had no further search, so each value is an upper bound on its reaction's energy in this cell. A lone atom was taken from a modified site. Bonds and moves are net changes, since a like atom can drop into the hole. Only these products were tried.", "from_this_surface": [{"leaves_as": "LaF₃(g)", "its_unpaired_electrons_in_r²SCAN+rVV10": 0, "energy_eV": {"r²SCAN+rVV10": 5.48, "RPBE": 2.07, "rev-vdW-DF2": 4.5, "HSE06": 3.91}, "methods_on_the_sign": "they agree", "bonds_cut": {"La–F": 11}, "net_bonds_gained_by_the_rest": {"La–F": 1}, "its_ligands": "It had 3 of its 3 ligands already.", "atoms_tried": 9, "largest_move_of_the_rest_Å": 1.09}]}, "the_modified_layer": {"about": "All in r²SCAN+rVV10, as means over each group. For the surface's own atoms, two numbers are the values before and after the modification. Bonds are judged by distance. A back bond joins two of the starting surface's atoms, other than H and terminal groups, and counts as broken once it's 25% longer or another atom has gone into it. ICOHP (more negative for a stronger covalent bond, and not a bond energy) and the bond order ICOBI come from our DFT code's own, still provisional projection, and compare only between bonds of the same elements. Bader's charges are left out where their basins are in doubt. Löwdin's depend on the projection, and show only trends. The starting surface already has atoms like the added ones, so which count as added, here and in the structure, goes only by matching their places, and differs from the net change. That also counts any contact that has only slipped across our limit for a bond, with hardly a move.", "added_atoms": [{"atoms": "3 F, bonded to 4 La, with at least one of those over 0.6 Å above it", "height_over_those_Å": -0.07, "Bader_charge_e": -0.82, "Löwdin_charge_e": -0.43, "F–La": {"length_Å": 2.551, "range_Å": [2.38, 2.68], "ICOHP_eV": -2.18, "ICOBI": 0.23}}, {"atoms": "2 F, bonded to 3 La, with at least one of those over 0.6 Å above it", "height_over_those_Å": -0.14, "Bader_charge_e": -0.8, "Löwdin_charge_e": -0.43, "F–La": {"length_Å": 2.509, "range_Å": [2.35, 2.82], "ICOHP_eV": -2.49, "ICOBI": 0.27}}, {"atoms": "2 F, bonded to 2 La", "height_over_those_Å": 1.32, "Bader_charge_e": -0.79, "Löwdin_charge_e": -0.46, "F–La": {"length_Å": 2.359, "range_Å": [2.32, 2.41], "ICOHP_eV": -3.65, "ICOBI": 0.42}}, {"atoms": "1 F, bonded to 3 La", "height_over_those_Å": 0.95, "Bader_charge_e": -0.79, "Löwdin_charge_e": -0.43, "F–La": {"length_Å": 2.455, "range_Å": [2.37, 2.55], "ICOHP_eV": -2.79, "ICOBI": 0.31}}], "net_change_in_the_count_of_F_atoms, by_their_bonds_to_atoms_other_than_H": {"F with 2": 3, "F with 3": 2, "F with 4": 3}, "lowest_and_highest_added_atom_over_the_starting_top_Å": [-5.27, 0.45], "mean_distance_to_the_nearest_like_added_atom_Å": {"F": 2.95}, "the_surface's_atoms": [{"atoms": "8 La, bonded to 1 F of the added atoms", "rise_Å": 0.05, "Bader_charge_e": [2.18, 2.19], "change_of_Löwdin_charge_e": 0.02, "back_bonds_an_atom": {"before": 7.6, "kept": 6.2, "broken": 0.4, "lost_in_the_exchange": 1.0, "new": {"O": 0.4}}, "kept_back_bonds": {"to": "F, O", "length_Å": [2.476, 2.471], "ICOHP_eV": [-3.02, -3.1], "ICOBI": [0.392, 0.405]}}, {"atoms": "1 La, bonded to 2 F of the added atoms", "rise_Å": 0.07, "Bader_charge_e": [2.18, 2.2], "change_of_Löwdin_charge_e": 0.06, "back_bonds_an_atom": {"before": 8.0, "kept": 7.0, "lost_in_the_exchange": 1.0}, "kept_back_bonds": {"to": "F, O", "length_Å": [2.439, 2.5], "ICOHP_eV": [-3.14, -2.88], "ICOBI": [0.398, 0.377]}}, {"atoms": "1 La, bonded to 3 F of the added atoms", "rise_Å": 0.08, "Bader_charge_e": [2.22, 2.27], "change_of_Löwdin_charge_e": 0.06, "back_bonds_an_atom": {"before": 7.0, "kept": 6.0, "lost_in_the_exchange": 1.0}, "kept_back_bonds": {"to": "F, O", "length_Å": [2.463, 2.585], "ICOHP_eV": [-3.03, -2.48], "ICOBI": [0.388, 0.319]}}, {"atoms": "3 La, bonded to 4 F of the added atoms", "rise_Å": 0.25, "Bader_charge_e": [2.22, 2.34], "change_of_Löwdin_charge_e": 0.13, "back_bonds_an_atom": {"before": 7.0, "kept": 4.3, "broken": 0.7, "lost_in_the_exchange": 2.0, "new": {"F": 0.7}}, "kept_back_bonds": {"to": "F, O", "length_Å": [2.495, 2.467], "ICOHP_eV": [-2.61, -2.76], "ICOBI": [0.307, 0.32]}}], "broken_back_bonds_in_the_cell": 12}, "levels_eV": {"about": "The edges are the highest filled and lowest empty levels on the mesh, from the vacuum over the top face. The whole slab's are often states of its untreated back, so the upper half's take only levels with a third or more of their weight above about the starting slab's middle, and can jump by 1 eV or more as a level crosses that share. They are a thin slab's, which may be surface states, and aren't the bulk's ionisation energy or electron affinity.", "edges": {"r²SCAN+rVV10": {"before": {"whole_slab": [-5.61, -1.07], "upper_half": [-6.32, -1.07]}, "after": {"whole_slab": [-5.97, -1.44], "upper_half": [-6.57, -1.44]}}, "HSE06": {"before": {"whole_slab": [-6.22, -0.87], "upper_half": [-7.08, -0.87]}, "after": {"whole_slab": [-6.6, -1.19], "upper_half": [-7.21, -0.97]}}}, "rise_of_the_vacuum_level_over_the_held_atoms'_potential": {"r²SCAN+rVV10": 0.39, "RPBE": 0.34, "rev-vdW-DF2": 0.37, "HSE06": 0.41}}, "other_structures": {"others_that_r²SCAN+rVV10_relaxed_to_within_0.01_to_0.2_eV_a_cell": 3, "some_with_other_sites_or_bonds (which needn't be the next lowest)": [{"r²SCAN+rVV10_energy_above_this_one_eV_a_cell": 0.18, "added_atoms": "3 F bonded to 2 La; 3 F bonded to 4 La, with at least one of those over 0.6 Å above it; 1 F bonded to 3 La; 1 F bonded to 3 La, with at least one of those over 0.6 Å above it. Broken bonds of the surface's own: 4. New ones: 4."}]}, "structure": {"about": "Relaxed in r²SCAN+rVV10, in Cartesian Å, and without its 27 deepest atoms.", "cell": [[11.786, 0.0, 0.0], [-5.893, 10.207, 0.0], [0.0, 0.0, 31.0]], "added": ["F 0.10 9.82 13.77", "F 4.58 2.00 13.74", "F 7.82 2.22 13.33", "F 0.00 8.90 11.32", "F 3.77 2.37 11.30", "F 9.29 1.43 11.04", "F 7.87 3.73 10.97", "F 0.02 4.55 8.05"], "others": ["F 10.00 0.74 13.50", "F -0.01 4.55 13.45", "F 7.83 4.81 13.44", "F 3.89 4.62 13.27", "F 2.05 7.91 13.16", "F 1.98 1.06 13.15", "F -2.00 8.00 13.13", "F 5.91 8.03 12.97", "La 7.89 0.03 12.45", "La 4.13 0.13 12.44", "La 5.94 3.50 12.42", "La 1.90 3.45 12.29", "La 9.80 3.42 12.26", "La -0.01 6.72 12.26", "La -0.02 0.12 12.03", "La 3.93 6.72 12.03", "La 7.86 6.73 12.03", "O 0.04 2.40 11.57", "O -1.86 5.64 11.52", "O 5.85 5.60 11.49", "O 1.88 5.61 11.48", "F -3.78 9.18 11.48", "F 6.12 1.27 11.46", "F 3.85 9.05 11.43", "F 3.95 0.01 9.93", "F 1.90 10.06 9.88", "F 5.74 3.36 9.84", "O 5.91 10.12 9.78", "F 1.92 3.41 9.78", "F -0.01 6.77 9.78", "O 7.81 6.88 9.76", "O 3.96 6.86 9.75", "F -1.77 3.50 9.69", "La 5.89 5.60 8.88", "La -2.12 5.74 8.80", "La -0.01 2.09 8.79", "La 2.10 5.75 8.79", "La -3.88 9.09 8.76", "La 7.87 2.27 8.76", "La 3.87 9.10 8.76", "La 0.00 9.08 8.65", "La 3.93 2.26 8.65", "O 7.84 4.49 8.03", "O 5.91 1.14 8.02", "O 3.92 4.51 8.02", "O 9.77 1.14 8.01", "O -1.95 7.97 8.01", "O 1.99 1.13 8.01", "O 1.93 7.95 7.99", "F 5.89 7.93 7.98", "O 0.00 2.27 6.24", "O 5.89 5.67 6.24", "O 0.00 9.07 6.24", "O 3.92 2.27 6.24", "O -1.97 5.67 6.24", "O 3.92 9.07 6.24", "O 1.96 5.67 6.24", "O -3.93 9.07 6.24", "O 7.85 2.27 6.24", "La 1.96 1.13 5.59", "La 7.85 4.53 5.59", "La 1.96 7.94 5.59", "La 0.00 4.53 5.59", "La 5.89 7.94 5.59", "La 5.89 1.13 5.59", "La 3.92 4.53 5.59", "La -1.97 7.94 5.59", "La 9.82 1.13 5.59"]}, "notes_on_the_results": {"doubts": ["An added atom is bonded to a held one, so the slab is thin for this layer."]}, "run_times": ["r²SCAN+rVV10 relaxation of the starting surface in our DFT code, with other functionals' single points, 2 runs (99 atoms): 763 to 1,169 s each on 16 vCPUs (AMD EPYC, Intel Xeon).", "r²SCAN+rVV10 relaxations of a gas in our DFT code, with other functionals' single points, 5 runs (2 to 4 atoms): 143 to 1,851 s each on 8 vCPUs (AMD EPYC, Intel Xeon).", "relaxations with the treatment undone, on the learned potential PET-MAD-S (1.6): 122 s on 16 vCPUs (Intel Xeon 6975P-C).", "HSE06 single points in our DFT code, from r²SCAN+rVV10's states, 2 runs (99 to 103 atoms): 49 to 79 s each on one H100.", "basin hopping on the learned potentials PET-MAD-XS and PET-MAD-S (1.6), 2 runs (103 atoms): 1,123 to 1,399 s each on 16 vCPUs (AMD EPYC, Intel Xeon).", "random changes to structures, with no calculation: 7 s on 4 vCPUs (AMD EPYC).", "relaxations with a learned potential, and not DFT (103 atoms): 22 s on one shared H100.", "r²SCAN+rVV10 relaxations of a coverage's candidates in our DFT code, with other functionals' single points (103 atoms): 9,421 s on 16 vCPUs (Intel Xeon Platinum 8259CL).", "r²SCAN+rVV10 relaxations of the surfaces that products leave behind, in our DFT code, with other functionals' single points (99 atoms): 1,850 s on 16 vCPUs (Intel Xeon Platinum 8259CL)."]}